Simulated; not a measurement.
{"formula": "Na3Ag3CoCl8", "space_group": "R-3m", "property": "magnetic ordering temperature, exchange couplings and magnons", "method": {"name": "r²SCAN+U (U = 2.3 eV on Co) fit to collinear orders' energies, with a classical Monte Carlo", "program": "The DFT code and UppASD 6.0.2", "known_error": "On oxides and fluorides with a U it was mostly too low, and came within a quarter of the measured ordering temperature for 7 of 9 in our first test but only 1 of 11 in a second, where it gave 0.1 to 2 times the measured one, and it was far too high for a ferromagnetic iodide."}, "notes": ["These values belong to the calculated collinear order, which may well not be the real one, and another order would have others.", "The couplings are from the energies of collinear orders, with the relaxed crystal held. 6 runs were made, in cells of up to 30 atoms. The k-meshes have 15 to 18 points.", "The model leaves out anisotropy, which can hold a collinear order against a small gain.", "The Curie–Weiss temperature is much rougher than an ordering temperature, and can have the wrong sign where couplings compete.", "A coupling's neighbours are the number of such pairs that an atom of its first site has, on average.", "With the same couplings, quantum spins S would have mean-field and Curie–Weiss temperatures (S + 1)/S times as large as these classical ones.", "With a U the couplings and magnons may still be too strong. Classical spins order too low, which can hide that in the temperature.", "The remaining notes are on the crystal's structure and ground state.", "In our tests on five chlorides and bromides, the gap in r²SCAN with a U was up to 1.5 eV too narrow.", "r²SCAN+U can choose the wrong magnetic order, or give one to a crystal that really has none."], "caution": "Some of these results are doubtful; see the notes after them.", "values": {"neel_temperature_K": null, "mean_field_temperature_K": null, "curie_weiss_temperature_K": -2.4, "model_keeps_the_order": false, "magnon_bandwidth_meV": null, "mean_spins_with_what_they_induce_μB": {"Co": 3.0}, "chief_couplings": [{"pair": "Co–Co", "distance_Å": 7.78, "neighbours": 6, "spins": "67% opposed", "J_meV": -0.06}, {"pair": "Co–Co", "distance_Å": 7.9, "neighbours": 6, "spins": "67% opposed", "J_meV": -0.04}]}, "structure": {"cell": {"a": 7.9, "c": 18.893}, "sites": [["Na", "9d", 0.5, 0, 0.5], ["Ag", "9e", 0.5, 0, 0], ["Co", "3b", 0, 0, 0.5], ["Cl", "6c", 0, 0, 0.25], ["Cl", "18h", 0.1492, 0.8508, 0.5753]], "relaxed_in": "r²SCAN+U (U = 2.3 eV on Co)", "starting_structure": "a calculated one from the Alexandria database"}, "ground_state": {"method": "r²SCAN+U", "program": "dft", "energy_above_hull_meV_per_atom": 12, "magnetic_order": "antiferromagnetic", "kind_of_order_is_decided_in_this_method": false}, "notes_on_the_results": {"notes": ["They are fitted to E = −Σ J e·e over pairs of unit vectors, so a positive J favours parallel spins. There are 2 couplings, out to 7.9 Å, which take in those of longer bonds. The fit misses the energies by 0.00 meV per spin, where those energies span 0.41 meV per spin.", "All of one atom's couplings add up to: Co +0.20 meV. In such a sum each counts as positive where it favours this order. In the model, parallel spins lie 0.41 meV per spin above this order, with the structure held.", "Cooled in UppASD, the model ends in a spiral or canted state, under 0.01 meV per spin below this order. That gain is 2.4% of the cooled state's energy. In that state the Co–Co pairs at 7.78 Å that are parallel in this order have a mean cosine of +0.31, and the Co–Co pairs at 7.90 Å that are opposed in this order have a mean cosine of −0.70.", "In a classical Monte Carlo (UppASD) the cooled state orders at 0.26 K, against 0.80 K in mean field. Since that state isn't the collinear order that was calculated, neither of its temperatures is given as a value. In one direction the order has next to no stiffness, so the Monte Carlo's figure depends much on the shape of the sample that was simulated, and isn't given as a value.", "The remaining notes are on the crystal's structure and ground state.", "The magnetic order is undecided, since the lowest states are too close to rank with confidence. The spins lie 7.8 Å or more apart and hardly couple, so they would be paramagnetic at all but the lowest temperatures."]}, "run_times": {"this_property": ["r²SCAN+U single point, 4 runs (30 atoms, spin-polarised): from 9 s to 22 s (both of those: 18 k-points) on 16 vCPUs, summing to 73 s.", "r²SCAN+U single point, 2 runs (30 atoms, 16 k-points, spin-polarised): 59 to 66 s each on 4 vCPUs (Intel Xeon).", "UppASD, classical Heisenberg Monte Carlo temperature scan with the model's ground state (2 spins and 12 couplings per cell, supercells of some thousands of spins): 69 s on 16 vCPUs (Intel Xeon).", "Together these used 46 vCPU-minutes."]}}